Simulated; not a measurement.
{"conductor": "CoSi2 (fluorite)", "space_group": "Fm-3m (225)", "shape": "a free-standing (100) film with both faces ending in Si", "atoms_in_the_bare_cut's_repeat": "Co4Si10", "cover_on_the_upper_face": "F", "nominal_thickness_nm_at_r²SCAN's_lattice": 1.24, "series": ["The (100) films of CoSi2 (fluorite) with both faces ending in Si, with F on the upper face", "Covers on the 1.24 nm (100) film of CoSi2 (fluorite) with both faces ending in Si"], "about": "The ballistic conductance counts the channels that are open along the current, with the atoms at rest. It's the most that this perfect periodic structure could pass, with ideal contacts, and isn't a resistivity: a real line conducts far less once it's longer than a mean free path, and roughness can scatter its surface's states most.", "method": "Plane-wave PAW DFT in VASP, in r²SCAN, PBEsol and RPBE, at 450 eV, with the datasets F, Si and Co, about 13 Å of vacuum and no dipole correction. The structure is r²SCAN's, and in PBEsol and RPBE it's scaled evenly to that method's own bulk volume, without being relaxed again. The self-consistent run, which gives the work function, has a Gaussian smearing of 0.06 eV, and k-points that span 60 Å or more. In its fixed potential we took the bands and their slopes at 1184 k-points in r²SCAN, on a mesh that is 3 times as fine near the Fermi level. Our own script then continued each level linearly across its cell of that mesh, found the chemical potential at 300 K, and averaged the number of open channels over the electrons' energies. The bulk's values are calculated likewise, along the same direction. The nominal thickness is that of a layer that holds the conductor's atoms at the bulk's mean volume for an atom. The adsorption energy is over the bare film and half of a molecule of F2, at 0 K and with no zero-point energy, so a negative one binds. 1 fΩ m² is 10⁻¹⁵ Ω m², and one quantum is 77.5 µS.", "structure_found_by": "It's a flat cut through the crystal. It keeps r²SCAN's bulk lattice along its plane, in the shortest repeat. PBEsol relaxed all its atoms, both as cut and from a shaken start with no symmetry. The shaken one ended no lower, to within 6 meV, so r²SCAN then relaxed the other. Longer repeats and other packings weren't searched, so it needn't be the lowest form, and a real film might reconstruct or break up. One F atom in each repeat was then set on the upper face at 6 places in turn, and the whole film was shaken and relaxed in PBEsol. Those ended up to 3.78 eV apart, and r²SCAN relaxed the lowest, in any symmetry that it nearly had and that cost it no energy. Other coverages, other orders and starts beneath the face weren't tried. The cover has one atom in each repeat of the bare film, or 7.1 per nm². It's perfectly ordered, so it changes the bands but scatters nothing. Its atoms lie 3.8 Å apart, in rows that are 3.8 Å apart and run at 0° to [011] and 45° to [001]. r²SCAN's relaxation has 0.1 eV of smearing, and k-points that span 40 Å or more. With those it also tried a start with parallel moments and one with mixed signs. No moment of 0.1 μB stayed that lowers the cell by 3 meV, so the final runs start with no spin.", "tests": "Our sums gave free electrons' exact conductance within 1% in one, two and three dimensions, but they can miscount at a node or a small gap, usually upwards, unless the mesh there is very fine. Several metals' bulk conductances are within about 1% of those that a second code, our DFT code, gave by another method, and CoSi's and CuAl2's within 3%. A finer mesh moved most tested bulks' by at most about 1%. In seven films, of Cu, Ru, Mo, NiAl, MoP, CoSi and NbAs, a cutoff of 600 eV, 5 Å more vacuum, denser k-points or a finer mesh for the bands moved r²SCAN's conductance by at most 1.1%, its excess energy by 0.4% and its work function by 0.03 eV (0.7%). ", "lab_check": "The conductance hasn't been checked against measurements. The work functions missed our check, on 24 clean faces of ten elements, in films of 1.5 nm or more, against Derry, Kern and Worth's recommended values (as arXiv:1902.07811 quotes them). On average r²SCAN's were 0.28 eV (5.9%) off, PBEsol's 0.20 eV (4.2%) and RPBE's 0.41 eV (8.7%), mostly too low, where our mark was 5%. Their changes between faces were 38 to 43% off, against a mark of 35%, though about 89% had the right sign.", "results": {"r²SCAN": {"ballistic_conductance_along": {"[011]": {"in_quanta_of_2e2_over_h_per_nm_of_width": 12.8, "per_area_of_the_cross_section_per_fOhm_m2": 0.798, "the_bulk's_per_fOhm_m2": 0.799, "over_the_bulk's": 0.998, "over_the_bare_film's": 0.972, "quanta_with_the_chemical_potential_shifted_by_eV": {"-0.2": 12.6, "-0.1": 12.4, "+0.1": 11.9, "+0.2": 10.8}, "conductivity_over_the_bulk's_if_all_states_had_one_lifetime": 0.783}, "[001]": {"in_quanta_of_2e2_over_h_per_nm_of_width": 12.7, "per_area_of_the_cross_section_per_fOhm_m2": 0.792, "the_bulk's_per_fOhm_m2": 0.793, "over_the_bulk's": 0.999, "over_the_bare_film's": 0.861, "quanta_with_the_chemical_potential_shifted_by_eV": {"-0.2": 12.8, "-0.1": 12.6, "+0.1": 11.8, "+0.2": 10.9}, "conductivity_over_the_bulk's_if_all_states_had_one_lifetime": 0.747}}, "density_of_states_at_the_chemical_potential_per_eV_and_atom_of_the_conductor": 0.397, "the_bulk's_density_of_states": 0.32, "mean_of_the_two_faces'_work_functions_eV": 5.42, "adsorption_energy_eV_per_atom": -4.42}, "PBEsol": {"lengths_scaled_by": 0.9999, "ballistic_conductance_along": {"[011]": {"in_quanta_of_2e2_over_h_per_nm_of_width": 12.8, "per_area_of_the_cross_section_per_fOhm_m2": 0.8, "the_bulk's_per_fOhm_m2": 0.804, "over_the_bulk's": 0.995, "over_the_bare_film's": 0.956, "quanta_with_the_chemical_potential_shifted_by_eV": {"-0.2": 12.6, "-0.1": 12.5, "+0.1": 11.9, "+0.2": 10.6}, "conductivity_over_the_bulk's_if_all_states_had_one_lifetime": 0.777}, "[001]": {"in_quanta_of_2e2_over_h_per_nm_of_width": 12.7, "per_area_of_the_cross_section_per_fOhm_m2": 0.793, "the_bulk's_per_fOhm_m2": 0.806, "over_the_bulk's": 0.984, "over_the_bare_film's": 0.851, "quanta_with_the_chemical_potential_shifted_by_eV": {"-0.2": 13.0, "-0.1": 12.8, "+0.1": 11.8, "+0.2": 10.7}, "conductivity_over_the_bulk's_if_all_states_had_one_lifetime": 0.737}}, "density_of_states_at_the_chemical_potential_per_eV_and_atom_of_the_conductor": 0.413, "the_bulk's_density_of_states": 0.337, "mean_of_the_two_faces'_work_functions_eV": 5.35, "adsorption_energy_eV_per_atom": -4.17}, "RPBE": {"lengths_scaled_by": 1.0134, "ballistic_conductance_along": {"[011]": {"in_quanta_of_2e2_over_h_per_nm_of_width": 12.5, "per_area_of_the_cross_section_per_fOhm_m2": 0.769, "the_bulk's_per_fOhm_m2": 0.783, "over_the_bulk's": 0.982, "over_the_bare_film's": 0.917, "quanta_with_the_chemical_potential_shifted_by_eV": {"-0.2": 12.5, "-0.1": 12.4, "+0.1": 11.3, "+0.2": 10.4}, "conductivity_over_the_bulk's_if_all_states_had_one_lifetime": 0.767}, "[001]": {"in_quanta_of_2e2_over_h_per_nm_of_width": 12.3, "per_area_of_the_cross_section_per_fOhm_m2": 0.761, "the_bulk's_per_fOhm_m2": 0.787, "over_the_bulk's": 0.967, "over_the_bare_film's": 0.824, "quanta_with_the_chemical_potential_shifted_by_eV": {"-0.2": 12.9, "-0.1": 12.7, "+0.1": 11.2, "+0.2": 10.4}, "conductivity_over_the_bulk's_if_all_states_had_one_lifetime": 0.73}}, "density_of_states_at_the_chemical_potential_per_eV_and_atom_of_the_conductor": 0.44, "the_bulk's_density_of_states": 0.354, "mean_of_the_two_faces'_work_functions_eV": 5.27, "adsorption_energy_eV_per_atom": -3.98}}, "agreement_on_the_conductance_per_area": {"[011]": {"range_across_methods_as_percent_of_their_mean": 4, "it_is": "within 3% of the bulk's in at least one method"}, "[001]": {"range_across_methods_as_percent_of_their_mean": 4, "it_is": "within 3% of the bulk's in at least one method"}}, "inside_the_film": {"about": "In r²SCAN. The shares of the conductance along [011] weigh each state by its projections on the atoms' spheres, which favour d orbitals.", "layers": 9, "spacings_of_the_top_layers_in_the_bulk_and_here_A": [[1.328, 1.23], [1.328, 1.385], [1.328, 1.317]], "the_cover": {"atoms_per_nm2": 7.1, "height_over_the_conductor's_highest_atom_A": 1.55, "bonds_within_1.25_times_its_shortest_A": {"Si": [1.62]}, "percent_of_the_conductance": 0.6}, "percent_of_the_conductance_by_layer_from_the_top": [["Si2", 7.6], ["Co", 18.5], ["Si2", 4.0], ["Co", 13.9], ["Si2", 4.1], ["Co", 15.4], ["Si2", 4.0], ["Co", 21.1], ["Si2", 10.6]]}, "structure_in_r²SCAN": {"repeat_A": [[3.757, 0.0, 0.0], [0.0, 3.757, 0.0]], "currents'_directions": {"[011]": [1.0, 0.0, 0.0], "[001]": [0.707, 0.707, 0.0]}, "atoms_A": [["Si", 3.77, 1.883, 7.503], ["Si", 1.894, 0.004, 7.497], ["Co", 1.892, 1.883, 8.795], ["Si", 1.896, 0.004, 10.128], ["Si", 3.771, 1.883, 10.132], ["Co", 3.777, 0.004, 11.447], ["Si", 3.777, 1.883, 12.792], ["Si", 1.899, 0.004, 12.787], ["Co", 1.901, 1.883, 14.127], ["Si", 1.891, 0.004, 15.441], ["Si", 3.787, 1.883, 15.447], ["Co", 3.772, 0.004, 16.829], ["Si", 3.402, 1.883, 18.167], ["Si", 1.862, 0.004, 17.951], ["F", 0.113, 1.883, 19.718]]}, "run_times": ["r²SCAN relaxation of a bulk crystal, in VASP, 4 runs (2 to 3 atoms): 14 to 49 s each on 16 vCPUs (AMD EPYC, Intel Xeon).", "r²SCAN bands of a bulk crystal, in VASP (3 atoms): 301 s on 32 vCPUs (AMD EPYC).", "PBEsol relaxation of a bulk crystal, in VASP, 4 runs (2 to 3 atoms): 5 to 26 s each on 16 vCPUs (AMD EPYC, Intel Xeon).", "PBEsol bands of a bulk crystal, in VASP (3 atoms): 138 s on 32 vCPUs (AMD EPYC).", "RPBE relaxation of a bulk crystal, in VASP, 4 runs (2 to 3 atoms): 9 to 20 s each on 16 vCPUs (AMD EPYC, Intel Xeon).", "RPBE bands of a bulk crystal, in VASP (3 atoms): 169 s on 32 vCPUs (AMD EPYC).", "PBEsol relaxation of a film, in VASP, 9 runs (14 to 15 atoms): 95 to 1,127 s each on 16 vCPUs (AMD EPYC, Intel Xeon).", "r²SCAN relaxation of a film, in VASP, 2 runs (14 to 15 atoms): 387 to 1,012 s each on 16 vCPUs (AMD EPYC).", "r²SCAN single point of a film, in VASP, 5 runs (14 to 15 atoms): 196 to 834 s each on 16 vCPUs (AMD EPYC).", "r²SCAN bands of a film, in VASP, 2 runs (14 to 15 atoms): 3,536 to 8,252 s each on 16 vCPUs (Intel Xeon).", "r²SCAN single point of a bulk crystal, in VASP, 2 runs (2 to 3 atoms): 27 to 85 s each on 16 vCPUs (AMD EPYC).", "PBEsol bands of a film, in VASP, 2 runs (14 to 15 atoms): 1,245 to 2,252 s each on 16 vCPUs (AMD EPYC, Intel Xeon).", "PBEsol single point of a bulk crystal, in VASP, 2 runs (2 to 3 atoms): 9 to 26 s each on 16 vCPUs (AMD EPYC, Intel Xeon).", "RPBE bands of a film, in VASP, 2 runs (14 to 15 atoms): 1,308 to 2,787 s each on 16 vCPUs (AMD EPYC, Intel Xeon).", "RPBE single point of a bulk crystal, in VASP, 2 runs (2 to 3 atoms): 9 to 27 s each on 16 vCPUs (AMD EPYC).", "PBEsol relaxation of a film, in VASP, which ended unfinished (15 atoms): 1,690 s on 16 vCPUs (AMD EPYC).", "r²SCAN relaxation of a molecule, in VASP, 2 runs (2 atoms): 22 to 31 s each on 16 vCPUs (AMD EPYC).", "r²SCAN single point of a molecule, in VASP (2 atoms): 42 s on 16 vCPUs (AMD EPYC).", "PBEsol single point of a film, in VASP (14 atoms): 170 s on 16 vCPUs (AMD EPYC).", "PBEsol relaxation of a molecule, in VASP, 2 runs (2 atoms): 6 to 47 s each on 16 vCPUs (AMD EPYC).", "PBEsol single point of a molecule, in VASP (2 atoms): 12 s on 16 vCPUs (AMD EPYC).", "RPBE single point of a film, in VASP (14 atoms): 103 s on 16 vCPUs (Intel Xeon).", "RPBE relaxation of a molecule, in VASP, 2 runs (2 atoms): 8 to 17 s each on 16 vCPUs (AMD EPYC).", "RPBE single point of a molecule, in VASP (2 atoms): 12 s on 16 vCPUs (AMD EPYC)."]}